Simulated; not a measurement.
{"step": "C2H5* → C2H4* + H*", "face": "NiSi₂(111)", "about": "Part of a network of reactions for the thermal atomic layer deposition of NiSi2 on itself. The slab was cut from the crystal at rev-vdW-DF2's lattice (a = 5.437 Å), and is 10.9 Å thick, with its lowest 50% of atoms held and Si outermost. In rev-vdW-DF2 it had the lowest surface energy of 18 endings of 9 low-index faces that aren't polar, each in its smallest cell, at chemical potentials midway between those of the film's equilibria with its two neighbouring solids. In rev-vdW-DF2's tests of this slab with Cl, CO and an adatom, a finer k-mesh than the energies' moved an energy of adsorption by up to 0.02 eV (2.5%), a wider cell (where the site was the same) by 0.009 eV (1.1%), and more held layers by 0.01 eV (1.2%), where the percentages are of those energies' mean size.", "method": "Plane-wave PAW DFT in our DFT code. rev-vdW-DF2 made the structures and vibrations, from starts that learned potentials proposed, and r²SCAN+rVV10, optB88-vdW and RPBE are single points on those structures. optB88-vdW is close kin to rev-vdW-DF2, so their agreement shows little, and RPBE has no dispersion, so it binds large fragments too weakly. A star marks what is adsorbed. Each fragment is alone in its cell on a clean face, where a film that grows is crowded and rough. Energies are electronic, with no zero-point energy unless they say so. The slab is Ni36Si72, with its lowest 54 atoms held, in a cell of 1.15 nm² by 27.5 Å, with a dipole correction. Its k-mesh is 2×2 shifted for structures and 3×3 shifted for energies, which are extrapolated from a Gaussian smearing of 0.2 eV. Each energy had a search for lower electronic states. rev-vdW-DF2's also tested for a magnet, and the other methods have spin only where it found one. Wavenumbers are with the slab held still, so by the reduced mass the stretch of a bond to one of its atoms is too low, by up to about half where that atom is much the lighter. Reactants and products are each at their lowest found, and apart, from runs that aren't among those timed here. Atoms count as bonded within 1.22 times the sum of their covalent radii plus 0.1 Å, and hollows of different stacking aren't told apart.", "search": "The learned potential PET-MAD began 18 scans and 40 guesses with the bonds half made, and refined the lowest, which it also tried at 24 other places. Another learned potential climbed from 32 copies of the lowest tops. DFT tried 3 of the lowest paths, and a lower one may exist. Moves between sites and conformers are taken to be faster than the step. One calculator jumped between all these structures, which is the likely cause of any warning on its trajectory's energy.", "known_errors": ["Against 15 barriers of small molecules on Ru, Rh, Ir and NiAl, derived from measurements (three are those of functionals that match molecular beams, one of them RPBE), the mean absolute error was 0.41 eV (46% of the mean size) in rev-vdW-DF2, 0.50 (55%) in r²SCAN+rVV10, 0.35 (39%) in optB88-vdW and 0.16 (18%) in RPBE. On average rev-vdW-DF2 put the 7 from the gas 0.56 eV (77%) too low, the 5 splittings on the surface 0.29 eV (31%) too low and the 3 recombinations 0.28 eV (22%) too high. In rev-vdW-DF2, 29 differences between them of over 0.2 eV (0.87 on average) were 58% off, and 86% had the right sign. So rev-vdW-DF2 missed our pass mark (0.2 eV and 25%, with differences under 50% off and 85% right in sign). RPBE met it. Trends between faces are barely tested. No measured case had a halogen, a precursor or a large ligand, or was on Mo or a silicide.", "A random 162 steps were searched again on PET-MAD alone, about three times as hard and from another seed. In rev-vdW-DF2 its top was over 0.1 eV lower (about 14% of a typical barrier) in 24, and that much higher in 11. Only 10 of the lower ones were converged saddles that lead to the products, and those were at most 0.5 eV lower.", "As a test of the program alone, VASP made r²SCAN+rVV10 single points on the same structures for 1099 steps of smaller fragments without spin. Its barriers differed from our DFT code's by a mean 0.004 eV (0.6% of their mean size), and by at most 0.03."], "outcome": "The top is a saddle that was converged on DFT's forces, with a negative curvature along its mode. DFT relaxations from its two sides gave the structures before and after it. Those could stop at 0.05 eV/Å, so either may be a shelf and no true minimum.", "top_above_the_reactants_eV": {"rev-vdW-DF2": 1.76, "r²SCAN+rVV10": 1.9, "optB88-vdW": 1.75, "RPBE": 1.77, "range": "0.15 eV, 8% of their mean size (0.15 eV without RPBE)"}, "reaction_energy_eV": {"rev-vdW-DF2": 0.57, "r²SCAN+rVV10": 0.53, "optB88-vdW": 0.54, "RPBE": 0.65, "range": "0.12 eV, 21% of their mean size (0.04 eV without RPBE)", "signs": "agree"}, "rates": {"about": "By transition-state theory, at kT/h over the highest in free energy of the top and the two sides, with no tunnelling, diffusion or count of equivalent paths. Where two fragments meet, a constant is per site, and is to be multiplied by both coverages. The adsorbate's atoms vibrate harmonically on a rigid slab, with imaginary modes and those under 50 cm⁻¹ raised to that, which understates the entropy of what is loosely bound.", "°C": [200, 300, 400], "forward": {"rev-vdW-DF2_zero_point_change_to_the_top_eV": -0.18, "rev-vdW-DF2_prefactor_over_the_top_at_300_°C_per_s": "7.0e+12", "log10_rate_constant_per_s": {"rev-vdW-DF2": [-4.1, -1.1, 1.1], "r²SCAN+rVV10": [-5.6, -2.3, 0.0], "optB88-vdW": [-4.0, -1.0, 1.1], "RPBE": [-4.2, -1.2, 1.0], "range": [1.6, 1.3, 1.1], "range_without_RPBE": [1.6, 1.3, 1.1]}}, "backward": {"rev-vdW-DF2_zero_point_change_to_the_top_eV": -0.07, "rev-vdW-DF2_prefactor_over_the_top_at_300_°C_per_s": "3.8e+13", "log10_rate_constant_per_s": {"rev-vdW-DF2": [1.5, 3.7, 5.2], "r²SCAN+rVV10": [-0.3, 2.2, 3.9], "optB88-vdW": [1.4, 3.6, 5.1], "RPBE": [2.3, 4.3, 5.8], "range": [2.6, 2.1, 1.9], "range_without_RPBE": [1.8, 1.5, 1.3]}}}, "in_rev-vdW-DF2": {"apart": {"C2H5*": "C to 1 Si", "C2H4*": "C to 1 Si (×2)", "H*": "H to 1 Si"}, "along_the_path": {"before": {"eV_against_the_top_on_the_structures_mesh": -1.76, "parting_C4–H5_Å": 1.1, "bonded": "C to 1 Si"}, "top": {"eV_against_the_top_on_the_structures_mesh": 0.0, "parting_C4–H5_Å": 1.99, "bonded": "C to 1 Si; H to 1 Si"}, "after": {"eV_against_the_top_on_the_structures_mesh": -0.28, "parting_C4–H5_Å": 3.17, "bonded": "H to 1 Si"}}, "at_the_top": {"bonds_to_the_slab_Å": {"C1–Si(s)": [2.16], "H5–Si(s)": [1.56]}, "own_bonds_Å": {"C1–H2": 1.1, "C1–H3": 1.1, "C1–C4": 1.41, "C4–H6": 1.09, "C4–H7": 1.09}, "bader_charge_e": -0.68, "bader_charges_e": {"C1": -0.31, "H2": 0.05, "H3": 0.04, "C4": -0.05, "H5": -0.51, "H6": 0.05, "H7": 0.05}, "work_function_eV": {"clean": 4.74, "with_it": 4.33}, "largest_move_of_a_slab_atom_Å": 0.13, "wavenumbers_cm-1": "441i 65 110 143 303 349 439 637 799 824 895 930 1168 1211 1391 1454 1650 2966 3053 3057 3154", "structure_Å": "C1 0.00 0.00 2.19; H2 -1.07 -0.22 2.28; H3 0.65 -0.85 2.42; C4 0.40 1.25 2.69; H5 1.40 2.46 1.46; H6 -0.32 2.06 2.82; H7 1.39 1.38 3.14; Si(s) -0.11 -0.25 0.05; Si(s) 1.72 2.96 0.02"}}, "run_times": ["a search for a fragment's poses with the learned potential PET-MAD (115 atoms): 286 s on 16 vCPUs (AMD EPYC).", "a search for a step's saddles with the learned potential PET-MAD (115 atoms): 2,482 s on 16 vCPUs (AMD EPYC).", "rev-vdW-DF2 search for a saddle and its ends in our DFT code, with the learned potential PET-MAD choosing the steps, 2 runs (115 atoms): 439 to 1,073 s each on 16 vCPUs (AMD EPYC).", "rev-vdW-DF2 relaxation of a slab in our DFT code (108 atoms): 33 s on 16 vCPUs (AMD EPYC).", "rev-vdW-DF2 single point on a slab in our DFT code, with a search for lower electronic states, 3 runs (108 to 115 atoms): 26 to 452 s each on 16 vCPUs (AMD EPYC).", "r²SCAN+rVV10 single point on a slab in our DFT code, with a search for lower electronic states, 2 runs (108 to 115 atoms): 128 to 204 s each on 16 vCPUs (AMD EPYC).", "optB88-vdW single point on a slab in our DFT code, with a search for lower electronic states, 2 runs (108 to 115 atoms): 47 to 83 s each on 16 vCPUs (AMD EPYC).", "RPBE single point on a slab in our DFT code, with a search for lower electronic states, 2 runs (108 to 115 atoms): 45 to 56 s each on 16 vCPUs (AMD EPYC).", "searches for saddles and their ends with a learned potential, and not DFT (115 atoms): 37 s on one shared H100.", "rev-vdW-DF2 force constants of an adsorbate by finite differences in our DFT code, 2 runs (115 atoms): 498 to 630 s each on 16 vCPUs (AMD EPYC)."]}